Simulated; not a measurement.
{"material": "amorphous SiO₂/largely crystalline HfO₂ with an oxide layer of Mg, at 10.9×10¹⁴ cations/cm²", "family": "thinner and thicker dipole layers between amorphous silica and largely crystalline hafnia", "design": {"dopant": "Mg", "codopant": null, "share": 50, "cations": 12}, "added_cations_1e14_per_cm2": {"Mg": 10.88}, "method": "Learned potentials made this structure. NEP89 quenched the two films, and PET-MAD relaxed them, and then, with every mass set to 25 u, melted the middle of the stack at 5000 K, held it at 3200 K for 4.5 ps, cooled it to 1400 K in 9 ps and then to 100 K, and relaxed it. r²SCAN at 500 eV (PAW, Γ point, dipole correction) then relaxed it for up to 12 steps, towards 0.12 eV/Å. Atoms tagged 0 stayed where the potentials put them, and those tagged 2 moved as one body. The undoped stacks' and crystalline oxides' values were calculated beforehand in the DFT code, with the same PAW files. A threshold shift is the vacuum step of a blank, which is the same stack with a layer of HfO₂, less this stack's. The blank's layer has as many cations as this one. What HSE06 adds to the blank is taken from a blank with eight. No cell was tested for whether bonds still join the silica to the hafnia.", "check_against_measurements": "At this dose the method failed its check. With La, Al and Y, mean shifts from the blank were 0.37 V off, where predicting no shift gives 0.29, though the three came out in the measured order. From the stack with no layer, which wasn't the check's zero, they were 0.20 V off. The measured values were interpolated or scaled from other doses, and the other elements and quantities are unchecked at this one. Measured with Mg alone, in other stacks: −0.2 V (Ritzenthaler et al., ICICDT 2015) and −0.5 V (Sato et al., VLSI Symposium 2008), both at unknown doses.", "limits": "There is no silicon channel, gate metal or fixed charge, and the layer was put at the interface by hand. The potentials have no explicit long-range electrostatics. PET-MAD's energies favour large dipoles more than r²SCAN's do, so it probably exaggerates differences between layers. The slab's free faces can set its gap. The melt's height is fixed by an assumed volume for each oxide, which the added thickness mostly repeats.", "note": "This is one small glass. Its step scatters from glass to glass by 0.6 to 1.2 V, depending on the layer, so only the mean of many is a prediction. A state's shares are as the DFT code divides it among the atoms, and another division would give other shares.", "zero_of_the_shifts": "The blank only adds HfO₂ to HfO₂, which should shift nothing, yet its vacuum step lies 0.41 ± 0.05 V from that of the stack with no layer, for an unknown cause. So the zero of these shifts is unsure by about that much, and those from the blank were mostly more negative than the measured ones.", "threshold_shift_of_all_cells_V": {"mean": -0.498, "standard_error": 0.091, "cells": 128, "mean_from_the_stack_with_no_layer": -0.088}, "r2SCAN": {"vacuum_step_hafnia_less_silica_eV": -1.758, "slab_gap_eV": 3.725, "highest_filled_state_shares": {"Si": 0.04, "O": 0.95, "Hf": 0.0, "Mg": 0.01}, "lowest_empty_state_shares": {"Si": 0.0, "O": 0.39, "Hf": 0.61, "Mg": 0.0}, "threshold_shift_V": -0.064, "largest_force_left_eV_per_angstrom": 0.102, "dopants": {"Mg": {"effective_coordination_number": 4.04, "oxygen_bond_angstrom": 1.999, "share_of_its_oxygens_on_Si": 0.54, "share_of_its_oxygens_on_Hf": 0.49}}, "Si_O_Si_bridges": 41, "oxygens_on_one_Si": 15, "O_O_bonds": 0}, "structure_from_the_learned_potentials": {"cell_angstrom": [10.5, 10.5, 29.0], "elements": "Si Si Si O O O O O Si O O O O O O O O O Si O Si O O O Si O O O O O Si O Si O O Si Si O Si Si Si O O O Si O O O Si O O Si O Si Si O O O O O O O O Si O O O Si Si O Si Si Hf O O Hf Hf O Hf O O O O O O Hf O Hf O Hf Hf O O Hf Hf O O O O Hf O O Hf O O O O Hf Hf Hf O Hf O O O O O Hf O O O O O Hf O Hf Hf O Hf O O O Hf O Hf O O O O O Hf O O O Mg O O O Mg Mg O O Mg Mg O O Mg O O Mg Mg Mg O Mg Mg Mg O O", "tags": "101000110010010110110100101010110101100011110110011011010001100101011000122122212221121222221212122211121121112211112121112121221111222221211121111111111111111111111111", "positions_angstrom": [[6.437, 9.179, 10.571], [5.356, 6.507, 6.005], [5.627, 1.417, 9.306], [4.18, 5.397, 5.844], [1.628, 4.806, 5.772], [1.114, 8.47, 7.939], [5.071, 2.024, 10.709], [5.496, 1.346, 13.289], [8.049, 5.33, 6.217], [6.78, 2.412, 8.67], [9.959, 9.244, 18.785], [6.089, 2.103, 6.153], [2.906, 4.525, 8.068], [8.814, 2.707, 13.089], [0.042, 10.028, 6.14], [7.75, 0.852, 11.928], [7.55, 5.633, 12.027], [6.75, 5.894, 5.412], [2.933, 5.593, 9.339], [9.798, 10.303, 12.78], [1.043, 8.726, 6.347], [5.457, 8.035, 9.931], [2.514, 9.02, 5.788], [9.442, 9.755, 8.473], [0.535, 1.821, 9.636], [4.476, 9.098, 7.691], [7.883, 8.64, 10.839], [7.927, 3.803, 6.725], [1.873, 10.049, 12.56], [8.487, 1.21, 6.922], [0.418, 4.704, 10.376], [1.77, 1.079, 10.406], [0.017, 8.71, 9.097], [0.1, 4.603, 11.945], [3.513, 2.834, 6.131], [1.912, 1.108, 12.03], [9.804, 1.619, 16.958], [0.571, 7.324, 5.686], [4.574, 1.642, 6.504], [4.758, 7.742, 8.525], [6.625, 0.21, 12.882], [0.647, 1.912, 12.678], [6.276, 10.468, 9.568], [7.175, 10.306, 14.344], [0.358, 5.767, 6.126], [0.947, 3.373, 9.671], [0.532, 9.242, 10.523], [5.62, 6.753, 7.588], [9.351, 6.058, 8.651], [1.414, 5.871, 9.967], [9.315, 4.909, 9.828], [4.083, 9.208, 6.11], [3.776, 5.177, 10.603], [6.865, 6.006, 13.442], [9.804, 0.37, 7.344], [9.679, 7.377, 9.477], [4.896, 7.964, 5.386], [0.142, 5.61, 7.746], [4.504, 1.344, 8.109], [9.694, 1.69, 10.597], [5.31, 6.464, 13.56], [0.369, 1.413, 8.049], [4.37, 0.25, 5.687], [4.744, 2.398, 12.267], [9.456, 5.36, 5.39], [0.074, 7.824, 12.683], [3.315, 7.041, 8.692], [0.461, 9.288, 12.141], [9.331, 1.38, 12.218], [8.207, 6.273, 7.537], [3.06, 4.377, 6.445], [7.349, 2.369, 7.134], [6.105, 7.346, 18.29], [9.963, 5.132, 23.558], [6.466, 7.939, 23.613], [8.328, 10.359, 19.472], [1.216, 9.09, 23.182], [9.965, 10.382, 23.559], [8.213, 3.839, 23.187], [5.419, 0.47, 17.578], [1.215, 7.62, 21.792], [1.213, 5.095, 21.6], [2.963, 5.132, 23.553], [10.035, 4.236, 18.685], [8.459, 1.271, 17.935], [2.965, 1.256, 22.083], [0.708, 1.576, 17.95], [8.216, 9.089, 23.186], [6.461, 2.689, 23.614], [6.464, 1.253, 22.089], [1.214, 3.84, 23.182], [8.212, 2.368, 21.8], [6.753, 3.824, 19.131], [2.965, 6.506, 22.084], [8.325, 5.106, 19.442], [4.723, 10.345, 21.601], [6.292, 7.498, 16.301], [2.965, 7.942, 23.609], [4.72, 5.096, 21.602], [4.715, 3.84, 23.184], [2.291, 5.393, 13.853], [2.97, 6.255, 19.969], [1.068, 0.019, 19.332], [8.215, 7.619, 21.798], [2.575, 3.778, 19.367], [4.568, 3.007, 18.11], [8.214, 5.092, 21.604], [2.691, 9.553, 15.911], [0.149, 8.088, 17.094], [2.65, 2.498, 17.638], [4.717, 7.62, 21.796], [9.962, 1.254, 22.086], [1.183, 6.466, 17.883], [9.921, 6.339, 20.07], [0.987, 8.62, 15.304], [8.888, 8.507, 16.246], [8.214, 10.343, 21.604], [6.467, 2.2, 17.902], [6.464, 5.13, 23.561], [9.966, 0.972, 20.086], [6.425, 6.226, 19.972], [3.303, 7.442, 16.044], [1.213, 10.345, 21.6], [8.11, 6.728, 15.806], [9.968, 7.941, 23.61], [4.92, 10.26, 19.355], [4.718, 9.09, 23.184], [1.212, 2.369, 21.792], [1.132, 5.259, 19.534], [1.844, 9.177, 17.84], [6.534, 1.045, 19.903], [7.995, 6.248, 17.826], [6.466, 6.503, 22.087], [4.715, 2.37, 21.794], [9.964, 6.504, 22.085], [6.465, 10.38, 23.562], [2.966, 10.382, 23.552], [7.386, 5.032, 14.68], [2.962, 2.692, 23.608], [2.915, 0.992, 16.385], [4.554, 4.649, 19.445], [3.008, 0.72, 19.643], [9.965, 2.691, 23.611], [6.866, 9.026, 19.184], [3.035, 7.279, 18.144], [2.037, 3.996, 16.518], [4.368, 9.668, 14.944], [7.792, 7.358, 13.834], [5.592, 0.641, 15.423], [0.117, 4.601, 16.776], [9.523, 3.055, 16.226], [4.602, 5.871, 17.929], [1.371, 3.74, 13.161], [8.636, 4.109, 11.723], [3.114, 2.086, 12.51], [4.43, 8.484, 18.713], [0.891, 6.88, 14.21], [10.032, 0.485, 15.891], [5.795, 9.601, 12.034], [4.983, 7.863, 14.927], [8.666, 7.382, 11.962], [9.022, 9.83, 14.774], [10.157, 6.228, 15.727], [4.013, 5.414, 12.477], [7.986, 3.129, 14.866], [3.037, 5.506, 15.721], [6.609, 2.313, 15.97], [5.052, 3.842, 12.783]]}, "structure_after_r2SCAN": {"cell_angstrom": [10.5, 10.5, 29.0], "elements": "Si Si Si O O O O O Si O O O O O O O O O Si O Si O O O Si O O O O O Si O Si O O Si Si O Si Si Si O O O Si O O O Si O O Si O Si Si O O O O O O O O Si O O O Si Si O Si Si Hf O O Hf Hf O Hf O O O O O O Hf O Hf O Hf Hf O O Hf Hf O O O O Hf O O Hf O O O O Hf Hf Hf O Hf O O O O O Hf O O O O O Hf O Hf Hf O Hf O O O Hf O Hf O O O O O Hf O O O Mg O O O Mg Mg O O Mg Mg O O Mg O O Mg Mg Mg O Mg Mg Mg O O", "tags": "101000110010010110110100101010110101100011110110011011010001100101011000122122212221121222221212122211121121112211112121112121221111222221211121111111111111111111111111", "positions_angstrom": [[6.472, 9.168, 10.496], [5.356, 6.507, 6.005], [5.643, 1.393, 9.277], [4.18, 5.397, 5.844], [1.628, 4.806, 5.772], [1.114, 8.47, 7.939], [5.078, 1.965, 10.679], [5.578, 1.313, 13.216], [8.049, 5.33, 6.217], [6.78, 2.412, 8.67], [10.249, 9.099, 18.486], [6.089, 2.103, 6.153], [2.906, 4.525, 8.068], [8.894, 2.647, 12.958], [0.042, 10.028, 6.14], [7.812, 0.812, 11.819], [7.637, 5.585, 11.784], [6.75, 5.894, 5.412], [2.969, 5.584, 9.319], [9.862, 10.248, 12.666], [1.043, 8.726, 6.347], [5.468, 8.017, 9.921], [2.514, 9.02, 5.788], [9.442, 9.755, 8.473], [0.615, 1.818, 9.606], [4.476, 9.098, 7.691], [7.924, 8.64, 10.731], [7.927, 3.803, 6.725], [1.956, 10.009, 12.515], [8.487, 1.21, 6.922], [0.487, 4.691, 10.367], [1.858, 1.067, 10.355], [0.017, 8.71, 9.097], [0.171, 4.566, 11.934], [3.513, 2.834, 6.131], [1.987, 1.067, 11.977], [10.086, 1.471, 16.648], [0.571, 7.324, 5.686], [4.574, 1.642, 6.504], [4.758, 7.742, 8.525], [6.7, 0.173, 12.788], [0.708, 1.851, 12.605], [6.298, 10.443, 9.487], [7.273, 10.262, 14.234], [0.358, 5.767, 6.126], [1.028, 3.367, 9.662], [0.617, 9.265, 10.461], [5.62, 6.753, 7.588], [9.351, 6.058, 8.651], [1.468, 5.873, 9.979], [9.387, 4.882, 9.801], [4.083, 9.208, 6.11], [3.862, 5.133, 10.524], [7.006, 5.954, 13.214], [9.804, 0.37, 7.344], [9.708, 7.356, 9.512], [4.896, 7.964, 5.386], [0.142, 5.61, 7.746], [4.504, 1.344, 8.109], [9.759, 1.67, 10.521], [5.464, 6.413, 13.365], [0.369, 1.413, 8.049], [4.37, 0.25, 5.687], [4.8, 2.363, 12.228], [9.456, 5.36, 5.39], [0.16, 7.766, 12.521], [3.315, 7.041, 8.692], [0.546, 9.252, 12.072], [9.396, 1.317, 12.117], [8.207, 6.273, 7.537], [3.06, 4.377, 6.445], [7.349, 2.369, 7.134], [6.363, 7.212, 18.01], [10.256, 4.961, 23.236], [6.76, 7.768, 23.292], [8.627, 10.198, 19.155], [1.51, 8.919, 22.861], [10.258, 10.21, 23.238], [8.507, 3.668, 22.865], [5.662, 0.341, 17.309], [1.508, 7.449, 21.47], [1.506, 4.924, 21.278], [3.257, 4.961, 23.232], [10.316, 4.087, 18.38], [8.74, 1.112, 17.617], [3.258, 1.085, 21.762], [0.994, 1.44, 17.631], [8.51, 8.918, 22.865], [6.755, 2.518, 23.293], [6.757, 1.082, 21.767], [1.507, 3.669, 22.86], [8.506, 2.197, 21.479], [7.051, 3.677, 18.853], [3.259, 6.335, 21.762], [8.617, 4.957, 19.129], [5.016, 10.174, 21.28], [6.555, 7.424, 16.051], [3.259, 7.771, 23.288], [5.013, 4.925, 21.28], [5.008, 3.668, 22.862], [2.469, 5.32, 13.656], [3.247, 6.119, 19.65], [1.356, -0.116, 19.01], [8.509, 7.448, 21.476], [2.836, 3.646, 19.042], [4.844, 2.858, 17.862], [8.507, 4.921, 21.282], [2.9, 9.434, 15.575], [0.415, 7.934, 16.804], [2.935, 2.367, 17.319], [5.01, 7.449, 21.474], [10.256, 1.082, 21.765], [1.477, 6.296, 17.537], [10.21, 6.2, 19.745], [1.241, 8.419, 15.018], [9.145, 8.364, 15.995], [8.507, 10.172, 21.282], [6.742, 2.057, 17.662], [6.757, 4.959, 23.239], [10.25, 0.825, 19.765], [6.696, 6.067, 19.668], [3.589, 7.376, 15.796], [1.506, 10.174, 21.278], [8.342, 6.604, 15.534], [10.261, 7.77, 23.288], [5.203, 10.1, 19.064], [5.012, 8.919, 22.863], [1.506, 2.198, 21.471], [1.42, 5.114, 19.21], [2.106, 9.057, 17.523], [6.835, 0.889, 19.602], [8.241, 6.082, 17.526], [6.759, 6.332, 21.766], [5.008, 2.199, 21.473], [10.257, 6.333, 21.764], [6.758, 10.209, 23.241], [3.259, 10.211, 23.231], [7.56, 4.959, 14.422], [3.256, 2.521, 23.286], [3.232, 0.894, 16.053], [4.834, 4.512, 19.129], [3.29, 0.576, 19.346], [10.258, 2.52, 23.29], [7.136, 8.882, 18.889], [3.308, 7.16, 17.83], [2.326, 3.853, 16.193], [4.56, 9.581, 14.623], [7.947, 7.294, 13.602], [5.641, 0.63, 15.244], [0.401, 4.453, 16.468], [9.798, 2.912, 15.935], [4.871, 5.717, 17.605], [1.513, 3.65, 13.078], [8.692, 4.022, 11.592], [3.166, 2.063, 12.494], [4.693, 8.333, 18.446], [1.04, 6.714, 13.918], [10.311, 0.319, 15.598], [5.84, 9.586, 11.954], [5.254, 7.825, 14.695], [8.786, 7.328, 11.721], [9.102, 9.732, 14.588], [10.359, 6.06, 15.446], [4.124, 5.38, 12.362], [8.166, 3.084, 14.697], [3.318, 5.432, 15.47], [6.802, 2.262, 15.756], [5.129, 3.801, 12.736]]}, "run_times": ["melt and quench of 2 cells with the learned potential PET-MAD, 64 runs (168 atoms): 2,048 to 5,435 s each on 4 vCPUs (AMD EPYC, Intel Xeon).", "r²SCAN relaxation, 128 runs (168 atoms): 111 to 1,016 s each on 16 vCPUs (AMD EPYC, Intel Xeon).", "HSE06 single point, 4 runs (168 atoms): 385 to 671 s each on 16 vCPUs (AMD EPYC, Intel Xeon)."]}